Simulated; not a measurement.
{"formula": "LiSiON", "space_group": "Pca2_1", "property": "relaxed structure and formation energy", "method": {"name": "r²SCAN", "program": "dft", "known_error": "On compounds other than oxides and halides in our tests, it missed measured formation enthalpies by 0.06 eV per atom and volumes by 1.6% on average. Its competing phases and elements may have used one too. Put on one zero, their energies agreed within 0.13 meV per atom in nine of ten, but about one magnetic run in fifty ended in another state."}, "notes": ["A learned potential took the relaxation's first steps, and DFT finished it. No distortion of lower symmetry was looked for, except any that an order of spins or orbitals brings, so the crystal may be unstable against one.", "The hull is built from a list of measured and predicted phases of these elements, in the same method. Most of those were relaxed by a learned potential and then loosely by DFT, which in a few left the potential's cell as it was.", "The formation energy is relative to bcc Li, diamond Si, O₂ molecules and N₂ molecules.", "Our list of phases has no other structure of this formula, so none was compared.", "The gap in r²SCAN is typically 20 to 30% too narrow, by our tests."], "structure": {"cell": {"a": 5.186, "b": 6.348, "c": 4.747}, "sites": [["Li", "4a", 0.0979, 0.1132, 0], ["Si", "4a", 0.0809, 0.6207, 0.0132], ["O", "4a", 0.0397, 0.1555, 0.5942], ["N", "4a", 0.1088, 0.5855, 0.6493]], "relaxed_in": "r²SCAN", "before_relaxation": {"source": "a calculated one from the Materials Project", "space_group": "Pca2_1", "cell": {"a": 5.181, "b": 6.341, "c": 4.742}, "sites": [["Li", "4a", 0.0969, 0.1131, 0], ["Si", "4a", 0.0809, 0.6208, 0.0115], ["O", "4a", 0.0404, 0.1552, 0.5933], ["N", "4a", 0.1087, 0.5856, 0.6475]]}}, "values": {"formation_energy_eV_per_atom": -2.043, "energy_above_hull_meV_per_atom": 0, "cohesive_energy_eV_per_atom": 5.51, "band_gap_eV": 6.16, "gap_is_direct": false, "least_direct_gap_eV": 6.28, "density_g_per_cm3": 2.76, "volume_Å3_per_atom": 9.77, "magnetic_order": "none", "dimensions_of_bonding": 3, "is_polar": true, "nearest_neighbours_Å": {"Si–O": 1.6, "Si–N": 1.75, "Li–O": 1.9}, "neighbours": {"Li": "3 O (1 at 1.90, 1 at 1.95 and 1 at 1.97 Å) and 1 N at 2.30 Å [LiO₃N tetrahedron, uneven bonds, angles 97 to 120°]", "Si": "1 O at 1.60 Å and 3 N (2 at 1.75 and 1 at 1.76 Å) [SiON₃ tetrahedron, angles 106 to 113°]", "O": "1 Si at 1.60 Å and 3 Li (1 at 1.90, 1 at 1.95 and 1 at 1.97 Å)", "N": "3 Si (2 at 1.75 and 1 at 1.76 Å) and 1 Li at 2.30 Å"}, "shortest_distances_of_other_pairs_Å": {"Li–Li": 2.85, "Si–Si": 2.95, "Li–Si": 3.01}, "lowest_mixture_of_other_formulas": [{"formula": "LiSi2N3", "space_group": "Cmc2_1", "share_of_atoms": 0.5, "formation_energy_eV_per_atom": -1.322, "structure_is_from": "the Materials Project"}, {"formula": "Li2SiO3", "space_group": "Cmc2_1", "share_of_atoms": 0.5, "formation_energy_eV_per_atom": -2.734, "structure_is_from": "the Materials Project"}], "energy_above_that_mixture_meV_per_atom": -15}, "notes_on_the_results": {"notes": ["Through its 3 O and 1 N, Li shares corners with 6 Li (Li–O–Li 93 to 101°) and 6 Si. Through its 1 O and 3 N, Si shares corners with 6 Li and 6 Si (Si–N–Si 114 to 118°).", "The relaxed crystal is itself among the listed phases, one from the Materials Project, and the Materials Project or the COD lists a sample in its space group.", "No moments survive from a start with parallel spins.", "The band gap is indirect, from a point near k = (0, 0.5, 0.48) to Γ. The least direct gap lies at Γ. Here k is in the reciprocal axes of the conventional cell."]}, "run_times": {"relaxation_and_ground_state": ["r²SCAN single point, 2 runs (16 atoms): 9 s (72 k-points, spin-polarised) and 30 s (240 k-points) on 4 vCPUs.", "r²SCAN relaxation (16 atoms, 72 k-points, 6 steps): 13 s on 4 vCPUs (Intel Xeon 6975P-C).", "r²SCAN single point with band energies, 3 runs (16 atoms, 72 k-points): from 8 s (bands at 15 k-points) to 18 s (bands at 90 k-points) on 4 vCPUs, summing to 36 s.", "Together these used 5.9 vCPU-minutes."]}}